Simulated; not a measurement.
{"formula": "PdO", "space_group": "P4_2/mmc", "property": "optical response and colour of a metal", "method": {"name": "r²SCAN", "program": "dft", "known_error": "In our tests on 21 metals, its reflectance near 633 nm missed the measured one by 4 percentage points in the median, but by 19 to 28 in copper, TiN and AuAl₂, and in an earlier test by 38 in VN."}, "notes": ["The spectrum is that of independent particles, without local fields or spin–orbit coupling. The free electrons' damping isn't calculated, but taken as 0.1 eV. The transitions between bands are smeared by 0.1 eV, and their lifetimes, which would smooth peaks and dips, are left out.", "A reflectance is a flat surface's at normal incidence, and the colour is that of its mirror reflection in daylight. They and ε are means over polarisations. The film is free-standing and has that mean ε, and the sunlight is AM1.5G. The sphere is far smaller than the wavelength, and a value for a range is a mean over photon energy. The dip is the lowest clear local minimum from 390 to 750 nm, and its place is only rough."], "caution": "Some of these results are doubtful; see the notes after them.", "structure": {"cell": {"a": 3.054, "c": 5.365}, "sites": [["Pd", "2c", 0, 0.5, 0], ["O", "2e", 0, 0, 0.25]], "relaxed_in": "r²SCAN", "starting_structure": "a calculated one from the Open Quantum Materials Database"}, "values": {"unscreened_plasma_energy_of_free_electrons_eV": null, "polarisation_of_plasmon_and_onset": "none, as they are those of the mean ε", "lowest_plasmon_eV": null, "interband_onset_eV": null, "reflectance_percent": {"450 nm": 41, "550 nm": 40, "633 nm": 36, "650 nm": 39}, "permittivity_at_633_nm": {"ε1": 8.5, "ε2": 12}, "dip_in_reflectance": {"wavelength_nm": 610, "reflectance_percent": 35}, "interband_ε2": {"0.5 eV": 4.6, "0.75 eV": 1.6, "1 eV": 0.96, "1.25 eV": 0.92, "1.5 eV": 3.7, "2 eV": 11, "3 eV": 10, "5 eV": 3.2}, "colour_CIELAB": {"L*": 69, "a*": -3, "b*": -3, "C*": 4}, "sunlight_absorbed_by_an_opaque_piece_percent": 63, "daylight_through_a_10_nm_film_percent": 33, "width_of_hyperbolic_range_eV": 0.0, "absorption_of_a_small_sphere_in_water_um2_per_um3": {"400 to 700 nm": 13, "700 to 1350 nm": 1.6}, "mean_interband_ε2_from_800_to_2500_nm": 1.8}, "ground_state": {"method": "r²SCAN", "program": "dft", "energy_above_hull_meV_per_atom": 0, "magnetic_order": "none"}, "notes_on_the_results": {"notes": ["In this method it is a semimetal, whose few free carriers depend on how the Fermi level is smeared. Their plasma energy comes out about 1.4 eV (1.5 across c and 1.1 along c), which is too rough to count as a value, and the plasmon gets none either.", "Up to 8 eV, the mean ε₂ of the transitions between bands has local peaks of 17 at 1.8 eV, 7.7 at 5.4 eV and 7.3 at 6.7 eV. It is already over 1 at 0.3 eV, the lowest energy that is looked at, so no onset is given. But it falls under 1 higher up. Counting only energies below 5 eV, it stays there longest from 0.98 eV, and that stretch ends at 1.31 eV.", "At 633 nm, by axis, ε is 4.9 + 7.0i across c and 16 + 21i along c. Depending on the polarisation, it reflects 30% across c and 50% along c, a contrast of 20 points.", "Between 0.5 and 5 eV, a small sphere of it in water absorbs with its most prominent peak at 3.79 eV, where its cross-section for each volume is 54 μm² per μm³ and ε is −2.6 + 5.7i for the polarisation that absorbs most. The sphere's plasmon needs ε₁ near −3.5 and a small ε₂.", "From 3.17 eV to 4.31 eV, ε₁ is negative for one polarisation and positive for another, and that is the widest of several such stretches. But to count as hyperbolic it has to be larger in size than ε₂ in both, and no such range is 0.05 eV wide. Within that stretch it comes nearest at 4.12 eV, where ε is 2.2 + 2.6i across c and −1.8 + 4.3i along c.", "The remaining notes are on the crystal's structure and ground state.", "The crystal's relaxation began in space group C2/c with 4 atoms in the primitive cell, and ended within 0.03 Å of the higher symmetry of space group P4_2/mmc.", "The ground state's bands, in r²SCAN, touch or overlap only slightly, and that functional can close a real gap."]}, "run_times": {"this_property": ["r²SCAN single point with independent-particle optics (4 atoms, 1,152 k-points, 52 bands, k·p interpolation between the k-points): 26 s on 4 vCPUs (AMD EPYC)."]}}